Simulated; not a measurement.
{"formula": "Zr3Si2", "space_group": "P4/mbm", "property": "plasma frequency and Fermi velocity", "method": {"name": "r²SCAN", "program": "The DFT code and BoltzTraP2 26.3.1", "known_error": "In our tests on 28 metals, its plasma frequencies missed the measured ones by 13% in the median and were mostly too high, most of all in the magnets Fe and FeSn, at 1.7 and 2.6 times the measured."}, "notes": ["BoltzTraP2 interpolated the bands from 120 irreducible k-points. The sums over the Fermi surface are at 300 K, without spin–orbit coupling. The plasma frequency is Drude's, unscreened. All electrons are taken to have one mean free path λ, which isn't calculated. Correlations that make electrons heavier are left out."], "values": {"plasma_frequency_eV": 3.54, "rms_fermi_velocity_1e5_m_per_s": 3.41, "resistivity_times_mean_free_path_1e-16_ohm_m2": 13.9, "lowest_plasma_frequency_eV": 3.38, "highest_plasma_frequency_eV": 3.85, "resistivity_times_mean_free_path_along_best_axis_1e-16_ohm_m2": 11.7, "resistivity_times_mean_free_path_along_worst_axis_1e-16_ohm_m2": 15.4}, "structure": {"cell": {"a": 7.106, "c": 3.707}, "sites": [["Zr", "2a", 0, 0, 0], ["Zr", "4h", 0.1739, 0.6739, 0.5], ["Si", "4g", 0.3781, 0.8781, 0]], "relaxed_in": "r²SCAN", "starting_structure": "a calculated one from the Materials Project"}, "ground_state": {"method": "r²SCAN", "program": "dft", "energy_above_hull_meV_per_atom": 0, "magnetic_order": "none"}, "notes_on_the_results": {"notes": ["The plasma frequency is 3.38 eV in the ab plane and 3.85 along c, with a root mean square of 3.54.", "The resistivity times λ is 15.4 × 10⁻¹⁶ Ω m² in the ab plane and 11.7 along c, with a harmonic mean of 13.9."]}, "run_times": {"this_property": ["r²SCAN single point with band energies, 3 runs (10 atoms, 224 k-points): from 9 s (bands at 54 k-points) to 31 s (bands at 320 k-points) on 4 vCPUs, summing to 52 s.", "BoltzTraP2, band interpolation and Boltzmann transport, 2 runs (10 atoms): 3 s (5 bands, 54 irreducible k-points) and 3 s (6 bands, 120 irreducible k-points) on 4 vCPUs (Intel Xeon).", "Together these used 3.9 vCPU-minutes."]}}